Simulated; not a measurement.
{"formula": "BaNd2CuO5", "space_group": "P4/mbm", "property": "relaxed structure and ground state", "method": {"name": "LDA", "program": "our DFT code", "in_general": "The crystal is relaxed with density functional theory in our DFT code, a plane-wave PAW code, using LDA, the local density approximation, with spin. DFT starts from a learned potential's guess (PET-MAD or PET-OMat) where that lies near the starting structure, and from the starting structure too where the guess goes far. A few collinear magnetic orders are tried wherever a moment survives, and the relaxation keeps the starting symmetry unless such an order lowers it. All this is at 0 K, for perfectly ordered crystals, without zero-point energy, spin–orbit coupling, a Hubbard U or long-range dispersion forces.", "caveats": ["Holding 4f in the core can leave false steps in formation energy against La and Lu, which keep it in the valence. We haven't measured them in LDA. A frozen 4f shell overstates the lanthanides' contraction. In our r²SCAN tests against measured cells, insulators' volumes were typically 2% too large with Pr or Nd and 1 to 2% too small with Dy to Tm, against 0.5% too large with Y, La or Lu.", "Its PAW files were made for PBE, and in tests two programs' LDA formation energies typically differed by 0.01 eV per atom, and by 0.02 in oxides.", "Our PAW files hold the 4f electrons of Nd in the core, as those of a trivalent ion, so its 4f moments and levels are left out unless a method treats that shell by name."]}, "notes": ["Nd is calculated as trivalent, with its 4f electrons held in the core, so their moment and levels are left out. Its PAW file is pslibrary's, regenerated by Quantum ESPRESSO 7.5's atomic code with an added f projector that was set by agreement with VASP.", "Holding 4f in the core can leave false steps in formation energy against La and Lu, which keep it in the valence. We haven't measured them in LDA. A frozen 4f shell overstates the lanthanides' contraction. In our r²SCAN tests against measured cells, insulators' volumes were typically 2% too large with Pr or Nd and 1 to 2% too small with Dy to Tm, against 0.5% too large with Y, La or Lu."], "structure": {"cell": {"a": 6.607, "c": 5.723}, "sites": [["Ba", "2a", 0, 0, 0], ["Nd", "4h", 0.1714, 0.6714, 0.5], ["Cu", "2d", 0, 0.5, 0], ["O", "2b", 0, 0, 0.5], ["O", "8k", 0.3607, 0.8607, 0.2408]], "relaxed_in": "LDA", "starting_structure": "a measured one from the Crystallography Open Database", "before_relaxation": {"space_group": "P4/mbm", "cell": {"a": 6.703, "c": 5.819}, "sites": [["Ba", "2a", 0, 0, 0], ["Nd", "4h", 0.1739, 0.6739, 0.5], ["Cu", "2d", 0, 0.5, 0], ["O", "2b", 0, 0, 0.5], ["O", "8k", 0.362, 0.862, 0.237]]}}, "values": {"volume_Å3_per_atom": 13.88, "density_g_per_cm3": 7.57, "formation_energy_eV_per_atom": -2.899, "band_gap_eV": 0.71, "least_direct_gap_eV": 0.74, "magnetic_order_without_4f_moments": "antiferromagnetic", "net_spin_moment_without_4f_moments_μB_per_formula_unit": 0.0, "largest_atomic_spin_moment_without_4f_moments_μB": 0.53}, "measured": ["Measured at an unlisted temperature: a = 6.703 Å and c = 5.819 Å (Monatshefte für Chemie 117, 465, 1986; COD 2002119). The relaxed volume is 4.5% smaller. In the measured cell, the relaxed fractional coordinates put every atom within 0.03 Å of its measured place."], "notes_on_the_results": {"notes": ["Relaxed BaNd₂CuO₅: space group P4/mbm, 18 atoms in the primitive cell, 13.88 Å³ per atom, 7.57 g/cm³", "Neighbours: Ba has 10 O (2 at 2.86 and 8 at 2.90 Å). Nd has 8 O (2 at 2.31, 2 at 2.45 and 4 at 2.54 Å). Cu has 4 O at 1.90 Å [CuO₄ square, angles 87 to 93°]. O1 has 4 Nd at 2.45 Å and 2 Ba at 2.86 Å. O2 has 1 Cu at 1.90 Å, 3 Nd (1 at 2.31 and 2 at 2.54 Å) and 2 Ba at 2.90 Å. The shortest Nd–Nd distance is 3.20 Å, Nd–Cu 3.28 Å, Ba–Cu 3.30 Å and Ba–Nd 3.77 Å.", "Formation energy: −2.899 eV per atom, from bcc Ba (space group Im-3m), double hcp Nd (space group P6_3/mmc), fcc Cu (space group Fm-3m) and O₂ molecules.", "Magnetism: undecided, since the lowest states are too close to rank with confidence. One has a net moment of 1.0 μB per formula unit, and the results here are for another, which is antiferromagnetic, with no net moment. Spins are opposed in all of the Cu–Cu pairs at 4.67 Å and in all at 5.72 Å. The moments within atomic spheres, whose radii are about 0.4 of each atom's shortest bond and so grow with it, are Cu ±0.53, O2 ±0.10 μB. Nd's 4f moment is left out, since its 4f electrons are held in the core.", "This is the lowest state found from nine collinear starts. On the structure relaxed from parallel spins, rougher runs with fewer k-points give the states these energies in meV per Cu, by the share of Cu–Cu pairs that are opposed: this order (all at 4.67 Å, all at 5.72 Å and none at 6.61 Å), −0.9; parallel, 0; half at 4.67 Å, all at 5.72 Å and all at 6.61 Å, +0.3; half at 4.67 Å, all at 5.72 Å and half at 6.61 Å, +0.5. With the full k-points, and relaxed only where that promised a gain, this state lies 0.9 meV per Cu below parallel spins. This order promised next to none, so its structure is the one to which the parallel start relaxed. The gap depends on the order: in LDA and on the same k-points, the other state, with a net moment of 1.0 μB per formula unit, has a gap that is 0.12 eV narrower. The list leaves out further states, from +0.7 up.", "Band gap (LDA): 0.71 eV, indirect. The least direct gap is 0.74 eV. That is in the zone of the magnetic cell, which is twice as large as the crystal's primitive cell and folds its bands."]}, "run_times": {"this_calculation": ["The learned potential PET-OMat, first guess at the structure, which DFT may not use (18 atoms): 7 s on 4 vCPUs (AMD EPYC).", "Our DFT code, LDA single point, 15 runs: from 3 s (18 atoms, 48 k-points, light settings) to 85 s (36 atoms, 32 k-points, spin-polarised, light settings) on 4 vCPUs, summing to 5.4 min.", "Our DFT code, LDA single point (36 atoms, 72 k-points, spin-polarised): 34 s on 16 vCPUs (Intel Xeon).", "Our DFT code, LDA relaxation (18 atoms, 5×5×5 k-mesh, spin-polarised, 6 steps): 24 s on 16 vCPUs (AMD EPYC).", "Our DFT code, LDA single point with band energies, 3 runs (36 atoms, 72 k-points, spin-polarised): from 23 s (bands at 7 k-points) to 65 s (bands at 47 k-points) on 16 vCPUs, summing to 2.0 min.", "Together these used 70 vCPU-minutes."]}}